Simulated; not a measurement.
{"step": "Ir(EtCp)* → Ir(cyclo[C(CHCH3)CHCHCHCH])* + H*", "abbreviations": {"EtCp": "ethylcyclopentadienyl, C7H9"}, "face": "Ir(211)", "about": "Part of a network of reactions for the thermal atomic layer deposition of Ir on itself. The slab was cut from the crystal at rev-vdW-DF2's lattice (a = 3.859 Å), and is 8.5 Å thick, with its lowest 50% of atoms held. It has (111) terraces three atoms wide, between (100) steps. In rev-vdW-DF2's tests of this slab with Cl, CO and an adatom, a finer k-mesh than the energies' moved an energy of adsorption by up to 0.008 eV (0.4%), a wider cell (where the site was the same) by 0.009 eV (0.5%), and more held layers by 0.02 eV (1.2%), where the percentages are of those energies' mean size.", "method": "Plane-wave PAW DFT in our DFT code. rev-vdW-DF2 made the structures and vibrations, from starts that learned potentials proposed, and r²SCAN+rVV10, optB88-vdW and RPBE are single points on those structures. optB88-vdW is close kin to rev-vdW-DF2, so their agreement shows little, and RPBE has no dispersion, so it binds large fragments too weakly. A star marks what is adsorbed. Each fragment is alone in its cell on a clean face, where a film that grows is crowded and rough. Energies are electronic, with no zero-point energy unless they say so. The slab is Ir72, with its lowest 36 atoms held, in a cell of 1.09 nm² by 25 Å, with a dipole correction. Its k-mesh is 2×2 shifted for structures and 3×3 shifted for energies, which are extrapolated from a Gaussian smearing of 0.2 eV. Each energy had a search for lower electronic states. rev-vdW-DF2's also tested for a magnet, and the other methods have spin only where it found one. Wavenumbers are with the slab held still, so by the reduced mass the stretch of a bond to one of its atoms is too low, by up to about half where that atom is much the lighter. Reactants and products are each at their lowest found, and apart, from runs that aren't among those timed here. Atoms count as bonded within 1.22 times the sum of their covalent radii plus 0.1 Å, and hollows of different stacking aren't told apart.", "search": "The learned potential PET-MAD began 18 scans and 40 guesses with the bonds half made, and refined the lowest, which it also tried at 24 other places. Another learned potential climbed from 32 copies of the lowest tops. DFT tried 4 of the lowest paths, and a lower one may exist. Moves between sites and conformers are taken to be faster than the step. One calculator jumped between all these structures, which is the likely cause of any warning on its trajectory's energy.", "known_errors": ["Against 15 barriers of small molecules on Ru, Rh, Ir and NiAl, derived from measurements (three are those of functionals that match molecular beams, one of them RPBE), the mean absolute error was 0.41 eV (46% of the mean size) in rev-vdW-DF2, 0.50 (55%) in r²SCAN+rVV10, 0.35 (39%) in optB88-vdW and 0.16 (18%) in RPBE. On average rev-vdW-DF2 put the 7 from the gas 0.56 eV (77%) too low, the 5 splittings on the surface 0.29 eV (31%) too low and the 3 recombinations 0.28 eV (22%) too high. In rev-vdW-DF2, 29 differences between them of over 0.2 eV (0.87 on average) were 58% off, and 86% had the right sign. So rev-vdW-DF2 missed our pass mark (0.2 eV and 25%, with differences under 50% off and 85% right in sign). RPBE met it. Trends between faces are barely tested. No measured case had a halogen, a precursor or a large ligand, or was on Mo or a silicide.", "In all 26 whole reactions that were checked against tabulated enthalpies (of metal halides, carbonyls and RuO₄), all four methods put the way from the gaseous precursor to the film too far uphill, by a mean 1.6 to 1.9 eV a molecule (47% to 57% of the mean size). Their spread doesn't show this error, and how it's shared among the steps is unknown.", "A random 162 steps were searched again on PET-MAD alone, about three times as hard and from another seed. In rev-vdW-DF2 its top was over 0.1 eV lower (about 14% of a typical barrier) in 24, and that much higher in 11. Only 10 of the lower ones were converged saddles that lead to the products, and those were at most 0.5 eV lower.", "As a test of the program alone, VASP made r²SCAN+rVV10 single points on the same structures for 1099 steps of smaller fragments without spin. Its barriers differed from our DFT code's by a mean 0.004 eV (0.6% of their mean size), and by at most 0.03."], "outcome": "The top is a saddle that was converged on DFT's forces, with a negative curvature along its mode. DFT relaxations from its two sides gave the structures before and after it. Those could stop at 0.05 eV/Å, so either may be a shelf and no true minimum.", "top_above_the_reactants_eV": {"rev-vdW-DF2": 0.54, "r²SCAN+rVV10": 0.5, "optB88-vdW": 0.65, "RPBE": 0.63, "range": "0.15 eV, 26% of their mean size (0.15 eV without RPBE)"}, "reaction_energy_eV": {"rev-vdW-DF2": -0.89, "r²SCAN+rVV10": -1.03, "optB88-vdW": -0.77, "RPBE": -0.71, "range": "0.32 eV, 38% of their mean size (0.26 eV without RPBE)", "signs": "agree"}, "rates": {"about": "By transition-state theory, at kT/h over the highest in free energy of the top and the two sides, with no tunnelling, diffusion or count of equivalent paths. Where two fragments meet, a constant is per site, and is to be multiplied by both coverages. The adsorbate's atoms vibrate harmonically on a rigid slab, with imaginary modes and those under 50 cm⁻¹ raised to that, which understates the entropy of what is loosely bound.", "°C": [200, 300, 400], "forward": {"rev-vdW-DF2_zero_point_change_to_the_top_eV": -0.13, "rev-vdW-DF2_prefactor_over_the_top_at_300_°C_per_s": "3.8e+12", "log10_rate_constant_per_s": {"rev-vdW-DF2": [8.2, 9.0, 9.6], "r²SCAN+rVV10": [8.6, 9.4, 9.9], "optB88-vdW": [7.0, 8.1, 8.8], "RPBE": [7.3, 8.2, 8.9], "range": [1.6, 1.3, 1.1], "range_without_RPBE": [1.6, 1.3, 1.1]}}, "backward": {"rev-vdW-DF2_zero_point_change_to_the_top_eV": 0.01, "rev-vdW-DF2_prefactor_over_the_top_at_300_°C_per_s": "1.8e+13", "log10_rate_constant_per_s": {"rev-vdW-DF2": [-2.1, 0.6, 2.5], "r²SCAN+rVV10": [-3.2, -0.3, 1.8], "optB88-vdW": [-2.0, 0.7, 2.6], "RPBE": [-1.1, 1.4, 3.2], "range": [2.1, 1.7, 1.4], "range_without_RPBE": [1.2, 1.0, 0.8]}}}, "in_rev-vdW-DF2": {"apart": {"Ir(EtCp)*": "Ir to 5 Ir; C to 1 Ir (×4)", "Ir(cyclo[C(CHCH3)CHCHCHCH])*": "Ir to 5 Ir; C to 1 Ir (×5)", "H*": "H to 2 Ir"}, "along_the_path": {"before": {"eV_against_the_top_on_the_structures_mesh": -0.05, "parting_C6–H8_Å": 1.18, "bonded": "Ir to 5 Ir; H to 1 Ir; C to 1 Ir (×2)"}, "top": {"eV_against_the_top_on_the_structures_mesh": 0.0, "parting_C6–H8_Å": 1.4, "bonded": "Ir to 5 Ir; C to 1 Ir (×3); H to 1 Ir"}, "after": {"eV_against_the_top_on_the_structures_mesh": -0.87, "parting_C6–H8_Å": 2.34, "bonded": "Ir to 5 Ir; C to 1 Ir (×3); H to 2 Ir"}}, "at_the_top": {"bonds_to_the_slab_Å": {"Ir1–Ir(s)": [2.56, 2.65, 2.66, 2.69, 2.73], "C6–Ir(s)": [2.31], "H8–Ir(s)": [1.66], "C9–Ir(s)": [2.27], "C16–Ir(s)": [2.15]}, "own_bonds_Å": {"C2–C6": 1.52, "C6–H8": 1.4, "C6–C9": 1.49, "Ir1–C10": 2.24, "C9–C10": 1.5, "Ir1–C12": 2.11, "C10–C12": 1.44, "Ir1–C14": 2.23, "C12–C14": 1.45, "C9–C16": 1.46, "C14–C16": 1.5}, "bader_charge_e": 0.08, "bader_charges_e": {"Ir1": 0.16, "C2": 0.03, "C6": -0.06, "C9": -0.06, "C10": -0.08, "C12": -0.1, "C14": -0.09, "C16": -0.09}, "work_function_eV": {"clean": 5.53, "with_it": 4.22}, "d_band_centre_of_the_bonded_atoms_when_clean_eV": -2.07, "largest_move_of_a_slab_atom_Å": 0.14, "wavenumbers_cm-1": "544i 75 82 106 130 138 158 187 212 264 303 353 391 445 485 519 585 600 698 749 792 816 823 851 881 929 947 1012 1017 1022 1053 1139 1154 1197 1238 1279 1297 1322 1364 1367 1424 1438 2008 2886 2922 2993 3015 3060 3096 3110 3115", "structure_Å": "Ir1 0.00 0.00 0.81; C2 3.33 -3.37 2.67; H3 3.84 -2.76 1.91; H4 3.36 -2.83 3.64; H5 3.89 -4.31 2.78; C6 1.89 -3.66 2.29; H7 1.39 -4.25 3.08; H8 1.82 -4.88 1.62; C9 1.01 -2.49 1.98; C10 1.50 -1.08 2.08; H11 2.55 -0.80 1.95; C12 0.55 -0.30 2.83; H13 0.74 0.60 3.41; C14 -0.70 -1.01 2.67; H15 -1.64 -0.71 3.12; C16 -0.42 -2.43 2.27; H17 -0.97 -3.26 2.72; Ir(s) 1.20 -0.79 -1.41; Ir(s) -0.98 0.96 -1.35; Ir(s) 1.50 1.76 -0.63; Ir(s) -2.44 -0.80 0.01; Ir(s) -0.30 -2.56 0.13; Ir(s) 1.84 -4.29 0.07"}}, "doubts": ["Some of these results are doubtful; see the notes after them."], "notes_on_the_results": {"doubts": ["Ir(EtCp)* has a ring that lies on the slab, and holds its Ir by only one carbon, so it's well on the way to splitting.", "Ir(cyclo[C(CHCH3)CHCHCHCH])* has a ring that lies on the slab, and holds its Ir by only one carbon, so it's well on the way to splitting."]}, "run_times": ["a search for a fragment's poses with the learned potential PET-MAD (89 atoms): 876 s on 16 vCPUs (AMD EPYC).", "a search for a step's saddles with the learned potential PET-MAD (89 atoms): 1,094 s on 16 vCPUs (AMD EPYC).", "rev-vdW-DF2 search for a saddle and its ends in our DFT code, with the learned potential PET-MAD choosing the steps, 2 runs (89 atoms): 503 to 997 s each on 16 vCPUs (AMD EPYC).", "rev-vdW-DF2 relaxation of a slab in our DFT code (72 atoms): 37 s on 16 vCPUs (AMD EPYC).", "rev-vdW-DF2 single point on a slab in our DFT code, with a search for lower electronic states, 3 runs (72 to 89 atoms): 23 to 790 s each on 16 vCPUs (AMD EPYC, Intel Xeon).", "r²SCAN+rVV10 single point on a slab in our DFT code, with a search for lower electronic states, 2 runs (72 to 89 atoms): 120 to 250 s each on 16 vCPUs (AMD EPYC).", "optB88-vdW single point on a slab in our DFT code, with a search for lower electronic states, 2 runs (72 to 89 atoms): 48 to 54 s each on 16 vCPUs (AMD EPYC).", "RPBE single point on a slab in our DFT code, with a search for lower electronic states, 2 runs (72 to 89 atoms): 37 to 141 s each on 16 vCPUs (AMD EPYC, Intel Xeon).", "searches for saddles and their ends with a learned potential, and not DFT (89 atoms): 45 s on one shared H100.", "rev-vdW-DF2 force constants of an adsorbate by finite differences in our DFT code, 3 runs (89 atoms): 543 to 922 s each on 16 vCPUs (AMD EPYC, Intel Xeon)."]}